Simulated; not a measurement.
{"series": "On the (110) face of a rutile difluoride, Si(CH₃)₃(NMe₂) hands one NMe₂ to a metal atom, and leaves with one of the surface's halogen atoms", "what_changes": "the compound", "about": "These values are gathered from the members' own records, and the series may have further members that aren't given here. A pair of members is compared in the methods that have both. The methods disagree on it if two put it in opposite orders, each by more than any stated margin, and it's otherwise too close to tell if one is within that margin. Signs are counted likewise. A percentage is null where the mean size is within the margin. Agreement between methods doesn't show that they're right.", "quantities": [{"quantity": "the barrier from the lowest earlier minimum on the surface to the saddle, in eV", "methods_and_checks": ["A model of a step in thermal atomic layer etching. Materials and reagents are varied systematically, so this pair needn't be a known or workable etch. A star marks what is bound to the surface. Each gas is the one written molecule, though some would condense or form dimers, as those of Al and Ga do strongly. Plane-wave PAW DFT on slabs in the DFT code, with no zero-point terms. A learned potential proposed the structures, r²SCAN+rVV10 converged them, and any other method is a single point on those. This sort missed our check against the temperatures at which chlorosilanes begin to exchange Cl for F on fluoride powders, which tests only an order. Over 14 cases, the path's highest point over the free reagent in r²SCAN+rVV10 put 16 of 22 like pairs (73%) in the measured order, where the mark was 75% and chance gives 50%. No other reagent or sort of surface was tested. Si(CH₃)₄, which doesn't react, lay above SiCl₄ on 5 of the 5 fluorides that have both values, where the mark was 5 of 6. No single step's measured barrier was found. RPBE has no dispersion term, so can put a state that dispersion binds, as it does a large adsorbed molecule, far too high. The methods' agreement is therefore also counted without it. A search with twice the effort and another seed led DFT to a highest saddle or a product over 0.1 eV lower in 8 of 28 repeated cases (by up to 1.19 eV), and to another sort of outcome in 3. On bare oxides alone, it found a lower one in 4 of 7. "], "members": [{"member": "MgF₂", "note": "F* + Si(CH₃)₃(NMe₂) → NMe₂* + SiF(CH₃)₃. NMe₂ is dimethylamide. Si goes to a bridging F that isn't bonded to that Mg atom. In r²SCAN+rVV10 this path's own products lie 1.0 eV above the saddle.", "r²SCAN+rVV10": 1.79, "HSE06-D3(BJ)": 1.82, "rev-vdW-DF2": 1.75, "RPBE": 1.87, "ωB97M-V": 1.82}, {"member": "ZnF₂", "note": "F* + Si(CH₃)₃(NMe₂) → NMe₂* + SiF(CH₃)₃. NMe₂ is dimethylamide. Si goes to a bridging F that isn't bonded to that Zn atom. In r²SCAN+rVV10 this path's own products lie 0.3 eV above the saddle. Its own record lists a doubt.", "r²SCAN+rVV10": 1.44, "HSE06-D3(BJ)": 1.46, "rev-vdW-DF2": 1.42, "RPBE": 1.56}], "agreement": {"margin": 0.03, "all methods but RPBE": {"on_each_member's_sign": {"agree": 2, "disagree": 0}, "on_each_pair's_order": {"agree": 1, "disagree": 0}}, "all methods": {"on_each_member's_sign": {"agree": 2, "disagree": 0}, "on_each_pair's_order": {"agree": 1, "disagree": 0}}, "HSE06-D3(BJ) against r²SCAN+rVV10": {"on_each_member's_sign": {"agree": 2, "disagree": 0}, "on_each_pair's_order": {"agree": 1, "disagree": 0}, "mean_difference": 0.025, "mean_absolute_difference_as_percent_of_the_mean_size": 1.5, "mean_absolute_difference_in_changes_between_members_as_percent_of_their_mean_size": 2.9}, "rev-vdW-DF2 against r²SCAN+rVV10": {"on_each_member's_sign": {"agree": 2, "disagree": 0}, "on_each_pair's_order": {"agree": 1, "disagree": 0}, "mean_difference": -0.03, "mean_absolute_difference_as_percent_of_the_mean_size": 1.9, "mean_absolute_difference_in_changes_between_members_as_percent_of_their_mean_size": 5.7}, "RPBE against r²SCAN+rVV10": {"on_each_member's_sign": {"agree": 2, "disagree": 0}, "on_each_pair's_order": {"agree": 1, "disagree": 0}, "mean_difference": 0.1, "mean_absolute_difference_as_percent_of_the_mean_size": 6.2, "mean_absolute_difference_in_changes_between_members_as_percent_of_their_mean_size": 11.4}}}, {"quantity": "the saddle's energy from the gas, in eV", "methods_and_checks": ["A model of a step in thermal atomic layer etching. Materials and reagents are varied systematically, so this pair needn't be a known or workable etch. A star marks what is bound to the surface. Each gas is the one written molecule, though some would condense or form dimers, as those of Al and Ga do strongly. Plane-wave PAW DFT on slabs in the DFT code, with no zero-point terms. A learned potential proposed the structures, r²SCAN+rVV10 converged them, and any other method is a single point on those. This sort missed our check against the temperatures at which chlorosilanes begin to exchange Cl for F on fluoride powders, which tests only an order. Over 14 cases, the path's highest point over the free reagent in r²SCAN+rVV10 put 16 of 22 like pairs (73%) in the measured order, where the mark was 75% and chance gives 50%. No other reagent or sort of surface was tested. Si(CH₃)₄, which doesn't react, lay above SiCl₄ on 5 of the 5 fluorides that have both values, where the mark was 5 of 6. No single step's measured barrier was found. RPBE has no dispersion term, so can put a state that dispersion binds, as it does a large adsorbed molecule, far too high. The methods' agreement is therefore also counted without it. A search with twice the effort and another seed led DFT to a highest saddle or a product over 0.1 eV lower in 8 of 28 repeated cases (by up to 1.19 eV), and to another sort of outcome in 3. On bare oxides alone, it found a lower one in 4 of 7. "], "members": [{"member": "MgF₂", "note": "F* + Si(CH₃)₃(NMe₂) → NMe₂* + SiF(CH₃)₃. NMe₂ is dimethylamide. Si goes to a bridging F that isn't bonded to that Mg atom. In r²SCAN+rVV10 this path's own products lie 1.0 eV above the saddle.", "r²SCAN+rVV10": 0.43, "HSE06-D3(BJ)": 0.47, "rev-vdW-DF2": 0.66, "RPBE": 2.13, "ωB97M-V": 0.45}, {"member": "ZnF₂", "note": "F* + Si(CH₃)₃(NMe₂) → NMe₂* + SiF(CH₃)₃. NMe₂ is dimethylamide. Si goes to a bridging F that isn't bonded to that Zn atom. In r²SCAN+rVV10 this path's own products lie 0.3 eV above the saddle. Its own record lists a doubt.", "r²SCAN+rVV10": -0.26, "HSE06-D3(BJ)": 0.0, "rev-vdW-DF2": 0.04, "RPBE": 1.73}], "agreement": {"margin": 0.03, "all methods but RPBE": {"on_each_member's_sign": {"agree": 1, "disagree": 1}, "on_each_pair's_order": {"agree": 1, "disagree": 0}}, "all methods": {"on_each_member's_sign": {"agree": 1, "disagree": 1}, "on_each_pair's_order": {"agree": 1, "disagree": 0}}, "HSE06-D3(BJ) against r²SCAN+rVV10": {"on_each_member's_sign": {"agree": 1, "disagree": 0, "too_close_to_tell": 1}, "on_each_pair's_order": {"agree": 1, "disagree": 0}, "mean_difference": 0.15, "mean_absolute_difference_as_percent_of_the_mean_size": 43.5, "mean_absolute_difference_in_changes_between_members_as_percent_of_their_mean_size": 31.9}, "rev-vdW-DF2 against r²SCAN+rVV10": {"on_each_member's_sign": {"agree": 1, "disagree": 1}, "on_each_pair's_order": {"agree": 1, "disagree": 0}, "mean_difference": 0.265, "mean_absolute_difference_as_percent_of_the_mean_size": 76.8, "mean_absolute_difference_in_changes_between_members_as_percent_of_their_mean_size": 10.1}, "RPBE against r²SCAN+rVV10": {"on_each_member's_sign": {"agree": 1, "disagree": 1}, "on_each_pair's_order": {"agree": 1, "disagree": 0}, "mean_difference": 1.84, "mean_absolute_difference_as_percent_of_the_mean_size": 534.8, "mean_absolute_difference_in_changes_between_members_as_percent_of_their_mean_size": 42.0}}}, {"quantity": "the adsorption energy, in eV", "methods_and_checks": ["A model of a step in thermal atomic layer etching. Materials and reagents are varied systematically, so this pair needn't be a known or workable etch. A star marks what is bound to the surface. Each gas is the one written molecule, though some would condense or form dimers, as those of Al and Ga do strongly. Plane-wave PAW DFT on slabs in the DFT code, with no zero-point terms. A learned potential proposed the structures, r²SCAN+rVV10 converged them, and any other method is a single point on those. This sort missed our check against the temperatures at which chlorosilanes begin to exchange Cl for F on fluoride powders, which tests only an order. Over 14 cases, the path's highest point over the free reagent in r²SCAN+rVV10 put 16 of 22 like pairs (73%) in the measured order, where the mark was 75% and chance gives 50%. No other reagent or sort of surface was tested. Si(CH₃)₄, which doesn't react, lay above SiCl₄ on 5 of the 5 fluorides that have both values, where the mark was 5 of 6. No single step's measured barrier was found. RPBE has no dispersion term, so can put a state that dispersion binds, as it does a large adsorbed molecule, far too high. The methods' agreement is therefore also counted without it. A search with twice the effort and another seed led DFT to a highest saddle or a product over 0.1 eV lower in 8 of 28 repeated cases (by up to 1.19 eV), and to another sort of outcome in 3. On bare oxides alone, it found a lower one in 4 of 7. "], "members": [{"member": "MgF₂", "note": "F* + Si(CH₃)₃(NMe₂) → NMe₂* + SiF(CH₃)₃. NMe₂ is dimethylamide.", "r²SCAN+rVV10": -1.37, "HSE06-D3(BJ)": -1.35, "rev-vdW-DF2": -1.09, "RPBE": 0.27, "ωB97M-V": -1.36}, {"member": "ZnF₂", "note": "F* + Si(CH₃)₃(NMe₂) → NMe₂* + SiF(CH₃)₃. NMe₂ is dimethylamide. Its own record lists a doubt.", "r²SCAN+rVV10": -1.7, "HSE06-D3(BJ)": -1.46, "rev-vdW-DF2": -1.39, "RPBE": 0.16}], "agreement": {"margin": 0.03, "all methods but RPBE": {"on_each_member's_sign": {"agree": 2, "disagree": 0}, "on_each_pair's_order": {"agree": 1, "disagree": 0}}, "all methods": {"on_each_member's_sign": {"agree": 0, "disagree": 2}, "on_each_pair's_order": {"agree": 1, "disagree": 0}}, "HSE06-D3(BJ) against r²SCAN+rVV10": {"on_each_member's_sign": {"agree": 2, "disagree": 0}, "on_each_pair's_order": {"agree": 1, "disagree": 0}, "mean_difference": 0.13, "mean_absolute_difference_as_percent_of_the_mean_size": 8.5, "mean_absolute_difference_in_changes_between_members_as_percent_of_their_mean_size": 66.7}, "rev-vdW-DF2 against r²SCAN+rVV10": {"on_each_member's_sign": {"agree": 2, "disagree": 0}, "on_each_pair's_order": {"agree": 1, "disagree": 0}, "mean_difference": 0.295, "mean_absolute_difference_as_percent_of_the_mean_size": 19.2, "mean_absolute_difference_in_changes_between_members_as_percent_of_their_mean_size": 9.1}, "RPBE against r²SCAN+rVV10": {"on_each_member's_sign": {"agree": 0, "disagree": 2}, "on_each_pair's_order": {"agree": 1, "disagree": 0}, "mean_difference": 1.75, "mean_absolute_difference_as_percent_of_the_mean_size": 114.0, "mean_absolute_difference_in_changes_between_members_as_percent_of_their_mean_size": 66.7}}}, {"quantity": "the reaction energy, in eV", "methods_and_checks": ["A model of a step in thermal atomic layer etching. Materials and reagents are varied systematically, so this pair needn't be a known or workable etch. A star marks what is bound to the surface. Each gas is the one written molecule, though some would condense or form dimers, as those of Al and Ga do strongly. Plane-wave PAW DFT on slabs in the DFT code, with no zero-point terms. A learned potential proposed the structures, r²SCAN+rVV10 converged them, and any other method is a single point on those. This sort missed our check against the temperatures at which chlorosilanes begin to exchange Cl for F on fluoride powders, which tests only an order. Over 14 cases, the path's highest point over the free reagent in r²SCAN+rVV10 put 16 of 22 like pairs (73%) in the measured order, where the mark was 75% and chance gives 50%. No other reagent or sort of surface was tested. Si(CH₃)₄, which doesn't react, lay above SiCl₄ on 5 of the 5 fluorides that have both values, where the mark was 5 of 6. No single step's measured barrier was found. RPBE has no dispersion term, so can put a state that dispersion binds, as it does a large adsorbed molecule, far too high. The methods' agreement is therefore also counted without it. A search with twice the effort and another seed led DFT to a highest saddle or a product over 0.1 eV lower in 8 of 28 repeated cases (by up to 1.19 eV), and to another sort of outcome in 3. On bare oxides alone, it found a lower one in 4 of 7. "], "members": [{"member": "MgF₂", "note": "F* + Si(CH₃)₃(NMe₂) → NMe₂* + SiF(CH₃)₃. NMe₂ is dimethylamide.", "r²SCAN+rVV10": 1.38, "HSE06-D3(BJ)": 1.37, "rev-vdW-DF2": 1.4, "RPBE": 1.72, "ωB97M-V": 1.37}, {"member": "ZnF₂", "note": "F* + Si(CH₃)₃(NMe₂) → NMe₂* + SiF(CH₃)₃. NMe₂ is dimethylamide. The surface after is in the lowest form that was found with the ligand on that atom, and not the path's own. r²SCAN+rVV10 chose that product, and in RPBE the path's own is lower. Its own record lists a doubt.", "r²SCAN+rVV10": -0.15, "rev-vdW-DF2": -0.12, "RPBE": 0.59, "HSE06-D3(BJ)": 0.1, "ωB97M-V": -0.11}], "agreement": {"margin": 0.03, "all methods but RPBE": {"on_each_member's_sign": {"agree": 1, "disagree": 1}, "on_each_pair's_order": {"agree": 1, "disagree": 0}}, "all methods": {"on_each_member's_sign": {"agree": 1, "disagree": 1}, "on_each_pair's_order": {"agree": 1, "disagree": 0}}, "HSE06-D3(BJ) against r²SCAN+rVV10": {"on_each_member's_sign": {"agree": 1, "disagree": 1}, "on_each_pair's_order": {"agree": 1, "disagree": 0}, "mean_difference": 0.12, "mean_absolute_difference_as_percent_of_the_mean_size": 17.0, "mean_absolute_difference_in_changes_between_members_as_percent_of_their_mean_size": 17.0}, "rev-vdW-DF2 against r²SCAN+rVV10": {"on_each_member's_sign": {"agree": 2, "disagree": 0}, "on_each_pair's_order": {"agree": 1, "disagree": 0}, "mean_difference": 0.025, "mean_absolute_difference_as_percent_of_the_mean_size": 3.3, "mean_absolute_difference_in_changes_between_members_as_percent_of_their_mean_size": 0.7}, "ωB97M-V against r²SCAN+rVV10": {"on_each_member's_sign": {"agree": 2, "disagree": 0}, "on_each_pair's_order": {"agree": 1, "disagree": 0}, "mean_difference": 0.015, "mean_absolute_difference_as_percent_of_the_mean_size": 3.3, "mean_absolute_difference_in_changes_between_members_as_percent_of_their_mean_size": 3.3}, "RPBE against r²SCAN+rVV10": {"on_each_member's_sign": {"agree": 1, "disagree": 1}, "on_each_pair's_order": {"agree": 1, "disagree": 0}, "mean_difference": 0.54, "mean_absolute_difference_as_percent_of_the_mean_size": 70.6, "mean_absolute_difference_in_changes_between_members_as_percent_of_their_mean_size": 26.1}}}]}